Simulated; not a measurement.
{"formula": "MgFe4P12O36", "space_group": "P1", "property": "band gap", "method": {"name": "HSE06, without phonons or spin–orbit coupling", "program": "dft", "known_error": "In our tests HSE06 and r²SCAN disagreed on which magnets are half-metals, as on Co₂MnSi and Co₂FeSi, and we have no test of one spin's gap against measurement."}, "notes": ["HSE06 exaggerates a metal's splitting of the spins, and can make a half-metal of one that really has no such gap, or no moments.", "The calculation keeps the crystal's symmetry, so it could miss a gap that needs orbitals or charges to order, or atoms to pair.", "The remaining notes are on the crystal's structure and ground state.", "r²SCAN+U can choose the wrong magnetic order, or give one to a crystal that really has none."], "caution": "The crystal's structure or ground state is in some doubt; see the notes after the results.", "structure": {"cell": {"a": 8.446, "b": 8.535, "c": 8.649, "alpha": 91.36, "beta": 90.59, "gamma": 90.59}, "sites": [["Mg", "1a", -0.0034, 0.0041, 0.0037], ["Fe", "1a", 0.2284, 0.021, 0.7304], ["Fe", "1a", 0.4774, 0.5108, 0.5371], ["Fe", "1a", 0.7063, 0.244, 0.0459], ["Fe", "1a", 0.9734, 0.7207, 0.2418], ["P", "1a", 0.0352, 0.3476, 0.193], ["P", "1a", 0.0529, 0.69, 0.8256], ["P", "1a", 0.1445, 0.0698, 0.338], ["P", "1a", 0.1662, 0.3896, 0.7099], ["P", "1a", 0.3137, 0.5485, 0.1956], ["P", "1a", 0.3769, 0.0565, 0.0848], ["P", "1a", 0.5341, 0.8838, 0.5816], ["P", "1a", 0.5489, 0.5671, 0.9372], ["P", "1a", 0.6474, 0.1734, 0.4441], ["P", "1a", 0.661, 0.8584, 0.077], ["P", "1a", 0.8134, 0.6909, 0.5746], ["P", "1a", 0.8772, 0.1975, 0.7093], ["O", "1a", 0.004, 0.7539, 0.982], ["O", "1a", 0.0383, 0.9663, 0.2372], ["O", "1a", 0.0736, 0.2427, 0.3386], ["O", "1a", 0.1247, 0.5188, 0.8426], ["O", "1a", 0.161, 0.7908, 0.7369], ["O", "1a", 0.1784, 0.0301, 0.499], ["O", "1a", 0.2068, 0.3995, 0.1395], ["O", "1a", 0.2083, 0.6799, 0.241], ["O", "1a", 0.2405, 0.0041, 0.9826], ["O", "1a", 0.2467, 0.256, 0.7826], ["O", "1a", 0.2448, 0.4674, 0.5773], ["O", "1a", 0.309, 0.0948, 0.2519], ["O", "1a", 0.3916, 0.5917, 0.0358], ["O", "1a", 0.4353, 0.4947, 0.3078], ["O", "1a", 0.4488, 0.7435, 0.5148], ["O", "1a", 0.4627, 0.971, 0.714], ["O", "1a", 0.4742, 0.1895, 0.0327], ["O", "1a", 0.4881, 0.9124, 0.1251], ["O", "1a", 0.5009, 0.5295, 0.7749], ["O", "1a", 0.5386, 0.2846, 0.5246], ["O", "1a", 0.5694, 0.0014, 0.4445], ["O", "1a", 0.6204, 0.742, 0.9362], ["O", "1a", 0.6614, 0.4694, 0.0246], ["O", "1a", 0.6982, 0.2016, 0.2833], ["O", "1a", 0.7089, 0.5567, 0.5241], ["O", "1a", 0.7087, 0.8354, 0.6324], ["O", "1a", 0.7373, 0.7754, 0.2065], ["O", "1a", 0.7533, 0.9947, 0.0145], ["O", "1a", 0.752, 0.2569, 0.8129], ["O", "1a", 0.8051, 0.1456, 0.5458], ["O", "1a", 0.8928, 0.6469, 0.7348], ["O", "1a", 0.9376, 0.7455, 0.4683], ["O", "1a", 0.9392, 0.4833, 0.2411], ["O", "1a", 0.9663, 0.2403, 0.0674], ["O", "1a", 0.9767, 0.0665, 0.7722], ["O", "1a", 0.9925, 0.3353, 0.6541]], "relaxed_in": "r²SCAN+U (U = 2.5 eV on Fe)", "starting_structure": "a calculated one from the Materials Project"}, "values": {"band_gap_eV": 0.0, "gap_of_one_spin_eV": 3.75, "sizes_of_the_largest_moments_within_atomic_spheres_μB": {"Fe": 4.14}}, "ground_state": {"method": "r²SCAN+U", "program": "dft", "energy_above_hull_meV_per_atom": 24, "band_gap_eV": 0.0, "magnetic_order": "ferrimagnetic", "kind_of_order_is_decided_in_this_method": false}, "notes_on_the_results": {"notes": ["The bands touch, cross or nearly do, so any gap is under 0.05 eV.", "The band edges aren't followed once the gap has closed, so how far the bands overlap or have crossed is unknown.", "It is a half-metal in HSE06: the majority spin has a gap of 3.75 eV, with the Fermi level about 2.6 eV above the gap's lower edge.", "In r²SCAN+U it is a half-metal too.", "The remaining notes are on the crystal's structure and ground state.", "The magnetic order is undecided, since the lowest states are too close to rank with confidence.", "The ground state's Fermi level lies less than 0.1 eV above a gap of about 2.0 eV, with 2 electrons between them for every 53 atoms, and less than 0.1 eV below a gap of about 0.7 eV, with 1 hole between them for every 53 atoms. A functional without exact exchange, or a high symmetry, can spread out a carrier that the real crystal traps.", "The crystal comes out as a metal with its U, which suits insulators: a U favours moments, and an order of charges or orbitals that would open a gap can be missed."]}, "run_times": {"this_property": ["HSE06 single point with band energies, 2 runs (53 atoms, 16 k-points, bands at 4 k-points, spin-polarised): 3.0 to 4.0 min each on 32 vCPUs (AMD EPYC).", "PBEsol+U single point, 2 runs (53 atoms, 4 k-points, spin-polarised): 26 to 32 s each on 4 vCPUs (AMD EPYC).", "PBEsol+U search for the lowest filling of the orbitals (53 atoms, 4 k-points, spin-polarised, light settings): 4.9 min on 4 vCPUs (AMD EPYC).", "Together these used 4.1 vCPU-hours."]}}